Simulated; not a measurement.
{"formula": "PbMnBr6", "space_group": "P-31m", "property": "refractive index and optical absorption", "method": {"name": "r²SCAN+U+rVV10 by independent particles, moved to HSE06's gap, without excitons, local fields, phonons or spin–orbit coupling", "program": "dft", "known_error": "We have no test on magnets, and in our tests on 54 other crystals with direct gaps over 1.2 eV, it missed the refractive index measured below the gap by 3% on average."}, "notes": ["Spin–orbit coupling, which is left out, narrows the band gap by an estimated 0.08 eV, and may move the onsets by as much.", "HSE06 can hold up moments and open a false gap in a compound that is really a metal, as many with one d electron or a mixed valence are.", "The onsets share the error of HSE06's gap. In our tests on 44 magnetic insulators of 3d metals, HSE06 missed the measured gap, mostly an edge of absorption, by 0.7 eV on average, and was usually too wide.", "Coordinates of k are in the reciprocal axes of the conventional cell.", "The remaining notes are on the crystal's structure and ground state.", "In our tests on five chlorides and bromides, the gap in r²SCAN with a U was up to 1.5 eV too narrow.", "r²SCAN+U+rVV10 can choose the wrong magnetic order, or give one to a crystal that really has none."], "caution": "Some of these results are doubtful; see the notes after them.", "values": {"refractive_index_at_long_wavelengths": 2.67, "electronic_permittivity": 7.11, "refractive_index_at_589_nm": 1.69, "refractive_index_at_589_nm_by_polarisation": {"across c": 1.55, "along c": 1.94}, "birefringence_at_long_wavelengths": 0.161, "birefringence_at_589_nm": 0.389, "abbe_number": null, "onset_of_direct_absorption_at_1_per_μm_eV": 0.9, "onset_above_band_gap_eV": 0.08, "onset_of_direct_absorption_at_10_per_μm_eV": 1.09, "direct_absorption_at_589_nm_per_μm": 7.6, "efficiency_of_an_ideal_solar_cell_0.5_μm_thick_by_direct_absorption_percent": 25.3}, "structure": {"cell": {"a": 6.487, "c": 7.28}, "sites": [["Pb", "1a", 0, 0, 0], ["Mn", "1b", 0, 0, 0.5], ["Br", "6k", 0.3153, 0, 0.3038]], "relaxed_in": "r²SCAN+U+rVV10 (U = 1.7 eV on Mn)", "starting_structure": "a calculated one from the Alexandria database"}, "ground_state": {"method": "r²SCAN+U+rVV10", "program": "dft", "energy_above_hull_meV_per_atom": 167, "magnetic_order": "ferromagnetic"}, "notes_on_the_results": {"notes": ["Every transition is moved up by 0.58 eV, which makes the least direct gap 0.90 eV, as in HSE06. The band gap in HSE06 is 0.81 eV, and without phonons nothing is absorbed between the two.", "The transition across r²SCAN+U+rVV10's least direct gap, at a point near k = (0.31, 0.31, 0.28), is weak: its Kane energy 2|p|²/m is 0.08 eV, as a mean over polarisations (0.13 across c and 0.00 along c). That is summed over the 2 transitions within about 0.03 eV of the lowest. The first transition at that point whose mean Kane energy is 1 eV or more lies 2.98 eV higher.", "The polarisations' onsets lie close together: their spread, from where one reaches 1 per μm to where all do, is 0.03 eV.", "Up to 8 eV, the mean ε₂, smoothed by 0.1 eV, has 5 peaks, of which the lowest in energy and the most prominent are 4.5 at 1.3 eV, 6.9 at 1.8 eV, 5.2 at 4.0 eV and 5.3 at 6.0 eV.", "Light of 589 nm lies above the direct gap, so the index there is the real part of a complex one, which we haven't tested and which can change fast with the wavelength. The mean index rises by 0.1210 from 656 to 486 nm, for an Abbe number of 6.0, which doesn't count, since the crystal absorbs at or near those wavelengths.", "Sunlight (AM1.5G) offers 53.6 mA/cm² above the band gap of 0.81 eV, of which a film 500 nm thick on a mirror, with no reflection at its front, absorbs 51.9 by direct transitions. With only the radiative loss of a perfect absorber with that gap, a film's efficiency would be 25.3%. That is as uncertain as the absorption near the edge.", "The shift exceeds the gap that it corrects, so the strength of the absorption near the edge is uncertain. Where that absorption is strong, the index is uncertain too, even at long wavelengths. In a magnet one shift for all transitions is crude, and those within an ion's own shell, which colour many such crystals, are missing. Local fields would lower the index and the absorption most for light polarised perpendicular to its chains. If p, d or f levels of Pb form a band edge, spin–orbit coupling mixes them, which can brighten a weak or forbidden transition, though not one that parity forbids.", "The remaining notes are on the crystal's structure and ground state.", "The crystal's relaxation began in space group C2/m with 8 atoms in the primitive cell, and ended within 0.03 Å of the higher symmetry of space group P-31m."]}, "run_times": {"this_property": ["HSE06 single point with band energies, 6 runs (8 atoms, 32 k-points, spin-polarised): from 35 s (bands at 6 k-points) to 63 s (bands at 15 k-points) on 16 vCPUs (Intel Xeon), summing to 4.8 min.", "PBEsol+U single point, 6 runs (8 atoms, 12 k-points, spin-polarised): 5 to 9 s each on 4 vCPUs, summing to 37 s.", "PBEsol+U search for the lowest filling of the orbitals (8 atoms, 12 k-points, spin-polarised, light settings): 4 s on 4 vCPUs (AMD EPYC).", "r²SCAN+U+rVV10 single point with independent-particle optics (8 atoms, 192 k-points, 96-point k-mesh for the optics, 89 bands, k·p interpolation between the k-points, spin-polarised): 48 s on 16 vCPUs (Intel Xeon).", "r²SCAN+U+rVV10 single point with independent-particle optics (8 atoms, 192 k-points, 1 k-point for the optics, 17 empty bands, spin-polarised): 34 s on 16 vCPUs (Intel Xeon).", "Together these used 1.7 vCPU-hours."]}}